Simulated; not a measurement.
{"material": "amorphous SrTiO₃ on 4H-SiC", "family": "amorphous insulators on GaN and silicon carbide", "design": {"channel": "4H-SiC", "host": "Sr", "guest": "Ti", "share": 0.5, "nitrogen": 0}, "what": "one periodic stack of amorphous SrTiO₃ and 4H-SiC(0001), with two interfaces", "formula": "Sr19Ti19C120H24O69Si120", "method": "Quenched from the melt with the learned potential PET-MAD, and partly relaxed in r²SCAN with the channel's inner planes held. The barriers use this stack's line-up, HSE06 edges for the channel, and dielectric-dependent PBE0 edges for the vibrating glass. The channel is two mirrored halves, whose backs are capped with hydrogen and face each other across a gap.", "check_against_measurements": {"summary": "Barriers for holes were compared with 18 photoemission values from three groups, mostly of simple oxides on GaN. A change of insulator within one group's values was 0.63 eV off, against 1.03 eV for predicting no change, but among the metal oxides alone it was hardly better than predicting no change. Barriers for electrons failed the same check (1.6 eV off, no better than no change), and oxynitrides, the interface's own dipole and the other properties are unchecked.", "properties": {"barrier for holes": {"bar": "missed, with an error in a change of 0.63 eV, where 0.5 was allowed and predicting no change gives 1.03", "least_change_taken_as_resolved": "0.65 eV"}}, "failed": {"barrier for electrons": "an error in a change of 1.63 eV, against a bar of 0.50 and 1.60 for predicting no change"}}, "known_limit": "Against 12 measured cases on GaN and SiC, ten of this method's conduction edges were within about 0.8 eV, as often high as low. MgO's was about 3 eV too low, and that of an oxide of Al and Ti 1.5 eV too high. So a change in the barrier for electrons between insulators was no better than predicting none.", "caveats": ["By our own rule, a cell is partly crystallised if its cations' strongest Bragg peak is over half a perfect crystal's. Glassy ones have 0.15 to 0.4 of it, and some lie between.", "The hybrid's gaps of these glasses can miss those of real films by about 2 eV either way. Silica's is 9.9 eV against a measured 8.9 (Afanas'ev and Stesmans, 2000), and MgO's barriers on GaN are 2.3 eV for holes and 0.1 for electrons, against a measured 1.2 and 2.8 (Supardan and colleagues, 2019)."], "quench_ps": 14.4, "partly_crystallised": false, "strongest_bragg_peak_of_the_cations": 0.278, "barriers_ev": {"electrons": 0.142, "holes": 2.466}, "r2scan_gap_at_one_k_point_ev": 1.803, "largest_force_left_ev_angstrom": 0.057, "structure_from_learned_potential": {"lattice_angstrom": [[9.228, 5.328, 0.0], [-9.228, 5.328, 0.0], [0.0, 0.0, 46.251]], "sites_fractional": [["Si", 0.0028, 0.5018, 0.5924], ["Si", 0.1639, 0.8333, 0.5946], ["Si", 0.9957, 0.003, 0.5934], ["Si", 0.1625, 0.3332, 0.5929], ["Si", 0.3359, 0.6686, 0.5946], ["Si", 0.3271, 0.1677, 0.5939], ["Si", 0.4998, 0.4971, 0.5921], ["Si", 0.6685, 0.8378, 0.593], ["Si", 0.4992, 0.0053, 0.5932], ["Si", 0.67, 0.3319, 0.589], ["Si", 0.8279, 0.6588, 0.5916], ["Si", 0.8312, 0.1686, 0.5914], ["C", 0.169, 0.669, 0.5797], ["C", 0.3302, 0.0016, 0.5802], ["C", 0.1629, 0.167, 0.579], ["C", 0.3329, 0.4993, 0.5801], ["C", 0.5007, 0.8367, 0.5801], ["C", 0.4988, 0.3308, 0.5789], ["C", 0.6643, 0.6674, 0.5792], ["C", 0.832, 0.0021, 0.5786], ["C", 0.6655, 0.1647, 0.5773], ["C", 0.8361, 0.4997, 0.5773], ["C", 0.9956, 0.8329, 0.5805], ["C", 0.9987, 0.334, 0.5785], ["Si", 0.1674, 0.6674, 0.5388], ["Si", 0.3325, 0.0002, 0.5389], ["Si", 0.1659, 0.1665, 0.5383], ["Si", 0.333, 0.4999, 0.5387], ["Si", 0.4999, 0.834, 0.5388], ["Si", 0.499, 0.3324, 0.538], ["Si", 0.6661, 0.6671, 0.5382], ["Si", 0.8331, 0.0003, 0.538], ["Si", 0.6663, 0.1657, 0.5373], ["Si", 0.8346, 0.5004, 0.5373], ["Si", 0.9995, 0.8335, 0.5389], ["Si", 0.9999, 0.3335, 0.538], ["C", 0.1667, 0.5, 0.5246], ["C", 0.3333, 0.8333, 0.5246], ["C", 0.1667, 1.0, 0.5246], ["C", 0.3333, 0.3333, 0.5246], ["C", 0.5, 0.6667, 0.5246], ["C", 0.5, 0.1667, 0.5246], ["C", 0.6667, 0.5, 0.5246], ["C", 0.8333, 0.8333, 0.5246], ["C", 0.6667, 1.0, 0.5246], ["C", 0.8333, 0.3333, 0.5246], ["C", 0.0, 0.6667, 0.5246], ["C", 0.0, 0.1667, 0.5246], ["Si", 0.1667, 0.5, 0.4836], ["Si", 0.3333, 0.8333, 0.4836], ["Si", 0.1667, 1.0, 0.4836], ["Si", 0.3333, 0.3333, 0.4836], ["Si", 0.5, 0.6667, 0.4836], ["Si", 0.5, 0.1667, 0.4836], ["Si", 0.6667, 0.5, 0.4836], ["Si", 0.8333, 0.8333, 0.4836], ["Si", 0.6667, 1.0, 0.4836], ["Si", 0.8333, 0.3333, 0.4836], ["Si", 0.0, 0.6667, 0.4836], ["Si", 0.0, 0.1667, 0.4836], ["C", 0.1667, 0.6667, 0.47], ["C", 0.3333, 0.0, 0.47], ["C", 0.1667, 0.1667, 0.47], ["C", 0.3333, 0.5, 0.47], ["C", 0.5, 0.8333, 0.47], ["C", 0.5, 0.3333, 0.47], ["C", 0.6667, 0.6667, 0.47], ["C", 0.8333, 0.0, 0.47], ["C", 0.6667, 0.1667, 0.47], ["C", 0.8333, 0.5, 0.47], ["C", 0.0, 0.8333, 0.47], ["C", 0.0, 0.3333, 0.47], ["Si", 0.1667, 0.6667, 0.4292], ["Si", 0.3333, 0.0, 0.4292], ["Si", 0.1667, 0.1667, 0.4292], ["Si", 0.3333, 0.5, 0.4292], ["Si", 0.5, 0.8333, 0.4292], ["Si", 0.5, 0.3333, 0.4292], ["Si", 0.6667, 0.6667, 0.4292], ["Si", 0.8333, 0.0, 0.4292], ["Si", 0.6667, 0.1667, 0.4292], ["Si", 0.8333, 0.5, 0.4292], ["Si", 0.0, 0.8333, 0.4292], ["Si", 0.0, 0.3333, 0.4292], ["C", 1.0, 0.5, 0.4157], ["C", 0.1667, 0.8333, 0.4157], ["C", 0.0, 0.0, 0.4157], ["C", 0.1667, 0.3333, 0.4157], ["C", 0.3333, 0.6667, 0.4157], ["C", 0.3333, 0.1667, 0.4157], ["C", 0.5, 0.5, 0.4157], ["C", 0.6667, 0.8333, 0.4157], ["C", 0.5, 1.0, 0.4157], ["C", 0.6667, 0.3333, 0.4157], ["C", 0.8333, 0.6667, 0.4157], ["C", 0.8333, 0.1667, 0.4157], ["Si", 1.0, 0.5, 0.3748], ["Si", 0.1667, 0.8333, 0.3748], ["Si", 0.0, 0.0, 0.3748], ["Si", 0.1667, 0.3333, 0.3748], ["Si", 0.3333, 0.6667, 0.3748], ["Si", 0.3333, 0.1667, 0.3748], ["Si", 0.5, 0.5, 0.3748], ["Si", 0.6667, 0.8333, 0.3748], ["Si", 0.5, 1.0, 0.3748], ["Si", 0.6667, 0.3333, 0.3748], ["Si", 0.8333, 0.6667, 0.3748], ["Si", 0.8333, 0.1667, 0.3748], ["C", 0.1667, 0.6667, 0.3611], ["C", 0.3333, 0.0, 0.3611], ["C", 0.1667, 0.1667, 0.3611], ["C", 0.3333, 0.5, 0.3611], ["C", 0.5, 0.8333, 0.3611], ["C", 0.5, 0.3333, 0.3611], ["C", 0.6667, 0.6667, 0.3611], ["C", 0.8333, 0.0, 0.3611], ["C", 0.6667, 0.1667, 0.3611], ["C", 0.8333, 0.5, 0.3611], ["C", 0.0, 0.8333, 0.3611], ["C", 0.0, 0.3333, 0.3611], ["H", 0.1667, 0.6667, 0.338], ["H", 0.3333, 0.0, 0.338], ["H", 0.1667, 0.1667, 0.338], ["H", 0.3333, 0.5, 0.338], ["H", 0.5, 0.8333, 0.338], ["H", 0.5, 0.3333, 0.338], ["H", 0.6667, 0.6667, 0.338], ["H", 0.8333, 0.0, 0.338], ["H", 0.6667, 0.1667, 0.338], ["H", 0.8333, 0.5, 0.338], ["H", 0.0, 0.8333, 0.338], ["H", 0.0, 0.3333, 0.338], ["Si", 0.0041, 0.5066, 0.0015], ["Si", 0.1645, 0.8367, 0.9969], ["Si", 0.0042, 0.0095, 0.0002], ["Si", 0.1675, 0.3355, 0.0008], ["Si", 0.3352, 0.6721, 0.9986], ["Si", 0.3363, 0.1683, 0.9987], ["Si", 0.5055, 0.5025, 0.0], ["Si", 0.6678, 0.8341, 0.0005], ["Si", 0.506, 0.0023, 0.9992], ["Si", 0.6718, 0.3366, 0.9999], ["Si", 0.8328, 0.6661, 0.9998], ["Si", 0.8354, 0.1724, 0.001], ["C", 0.1694, 0.6728, 0.013], ["C", 0.3358, 0.001, 0.0117], ["C", 0.1719, 0.171, 0.0139], ["C", 0.3364, 0.5034, 0.0125], ["C", 0.5022, 0.8354, 0.0136], ["C", 0.5031, 0.3343, 0.0129], ["C", 0.6687, 0.6691, 0.0139], ["C", 0.8344, 0.0043, 0.0134], ["C", 0.6687, 0.1698, 0.0136], ["C", 0.8354, 0.5025, 0.0143], ["C", 0.9994, 0.8372, 0.0123], ["C", 0.0016, 0.3369, 0.0141], ["Si", 0.1675, 0.6685, 0.054], ["Si", 0.3335, 0.9997, 0.0534], ["Si", 0.168, 0.1673, 0.0545], ["Si", 0.334, 0.5008, 0.0539], ["Si", 0.5, 0.8335, 0.0543], ["Si", 0.5003, 0.3331, 0.0541], ["Si", 0.667, 0.6671, 0.0546], ["Si", 0.8334, 0.0006, 0.0545], ["Si", 0.6667, 0.1671, 0.0545], ["Si", 0.8336, 0.5005, 0.0547], ["Si", 0.0001, 0.8339, 0.0537], ["Si", 0.0001, 0.3338, 0.0548], ["C", 0.1667, 0.5, 0.0679], ["C", 0.3333, 0.8333, 0.0679], ["C", 0.1667, 1.0, 0.0679], ["C", 0.3333, 0.3333, 0.0679], ["C", 0.5, 0.6667, 0.0679], ["C", 0.5, 0.1667, 0.0679], ["C", 0.6667, 0.5, 0.0679], ["C", 0.8333, 0.8333, 0.0679], ["C", 0.6667, 1.0, 0.0679], ["C", 0.8333, 0.3333, 0.0679], ["C", 0.0, 0.6667, 0.0679], ["C", 0.0, 0.1667, 0.0679], ["Si", 0.1667, 0.5, 0.1089], ["Si", 0.3333, 0.8333, 0.1089], ["Si", 0.1667, 1.0, 0.1089], ["Si", 0.3333, 0.3333, 0.1089], ["Si", 0.5, 0.6667, 0.1089], ["Si", 0.5, 0.1667, 0.1089], ["Si", 0.6667, 0.5, 0.1089], ["Si", 0.8333, 0.8333, 0.1089], ["Si", 0.6667, 1.0, 0.1089], ["Si", 0.8333, 0.3333, 0.1089], ["Si", 0.0, 0.6667, 0.1089], ["Si", 0.0, 0.1667, 0.1089], ["C", 0.1667, 0.6667, 0.1225], ["C", 0.3333, 0.0, 0.1225], ["C", 0.1667, 0.1667, 0.1225], ["C", 0.3333, 0.5, 0.1225], ["C", 0.5, 0.8333, 0.1225], ["C", 0.5, 0.3333, 0.1225], ["C", 0.6667, 0.6667, 0.1225], ["C", 0.8333, 0.0, 0.1225], ["C", 0.6667, 0.1667, 0.1225], ["C", 0.8333, 0.5, 0.1225], ["C", 0.0, 0.8333, 0.1225], ["C", 0.0, 0.3333, 0.1225], ["Si", 0.1667, 0.6667, 0.1633], ["Si", 0.3333, 0.0, 0.1633], ["Si", 0.1667, 0.1667, 0.1633], ["Si", 0.3333, 0.5, 0.1633], ["Si", 0.5, 0.8333, 0.1633], ["Si", 0.5, 0.3333, 0.1633], ["Si", 0.6667, 0.6667, 0.1633], ["Si", 0.8333, 0.0, 0.1633], ["Si", 0.6667, 0.1667, 0.1633], ["Si", 0.8333, 0.5, 0.1633], ["Si", 0.0, 0.8333, 0.1633], ["Si", 0.0, 0.3333, 0.1633], ["C", 1.0, 0.5, 0.1768], ["C", 0.1667, 0.8333, 0.1768], ["C", 0.0, 0.0, 0.1768], ["C", 0.1667, 0.3333, 0.1768], ["C", 0.3333, 0.6667, 0.1768], ["C", 0.3333, 0.1667, 0.1768], ["C", 0.5, 0.5, 0.1768], ["C", 0.6667, 0.8333, 0.1768], ["C", 0.5, 1.0, 0.1768], ["C", 0.6667, 0.3333, 0.1768], ["C", 0.8333, 0.6667, 0.1768], ["C", 0.8333, 0.1667, 0.1768], ["Si", 1.0, 0.5, 0.2178], ["Si", 0.1667, 0.8333, 0.2178], ["Si", 0.0, 0.0, 0.2178], ["Si", 0.1667, 0.3333, 0.2178], ["Si", 0.3333, 0.6667, 0.2178], ["Si", 0.3333, 0.1667, 0.2178], ["Si", 0.5, 0.5, 0.2178], ["Si", 0.6667, 0.8333, 0.2178], ["Si", 0.5, 1.0, 0.2178], ["Si", 0.6667, 0.3333, 0.2178], ["Si", 0.8333, 0.6667, 0.2178], ["Si", 0.8333, 0.1667, 0.2178], ["C", 0.1667, 0.6667, 0.2314], ["C", 0.3333, 0.0, 0.2314], ["C", 0.1667, 0.1667, 0.2314], ["C", 0.3333, 0.5, 0.2314], ["C", 0.5, 0.8333, 0.2314], ["C", 0.5, 0.3333, 0.2314], ["C", 0.6667, 0.6667, 0.2314], ["C", 0.8333, 0.0, 0.2314], ["C", 0.6667, 0.1667, 0.2314], ["C", 0.8333, 0.5, 0.2314], ["C", 0.0, 0.8333, 0.2314], ["C", 0.0, 0.3333, 0.2314], ["H", 0.1667, 0.6667, 0.2545], ["H", 0.3333, 0.0, 0.2545], ["H", 0.1667, 0.1667, 0.2545], ["H", 0.3333, 0.5, 0.2545], ["H", 0.5, 0.8333, 0.2545], ["H", 0.5, 0.3333, 0.2545], ["H", 0.6667, 0.6667, 0.2545], ["H", 0.8333, 0.0, 0.2545], ["H", 0.6667, 0.1667, 0.2545], ["H", 0.8333, 0.5, 0.2545], ["H", 0.0, 0.8333, 0.2545], ["H", 0.0, 0.3333, 0.2545], ["O", 0.7088, 0.6489, 0.9135], ["Ti", 0.9934, 0.0856, 0.7087], ["O", 0.6712, 0.8384, 0.9645], ["O", 0.6472, 0.4532, 0.7428], ["O", 0.1336, 0.8019, 0.757], ["O", 0.6342, 0.7367, 0.7623], ["O", 0.3367, 0.6792, 0.9638], ["Ti", 0.9811, 0.2901, 0.7507], ["Sr", 0.2415, 0.9914, 0.8474], ["O", 0.6871, 0.3317, 0.6242], ["Ti", 0.2835, 0.699, 0.858], ["Ti", 0.5599, 0.5394, 0.7603], ["Sr", 0.95, 0.85, 0.9318], ["O", 0.3367, 0.1682, 0.963], ["O", 0.6132, 0.2787, 0.8349], ["O", 0.5205, 0.4446, 0.7963], ["O", 0.1222, 0.4841, 0.6845], ["O", 0.9912, 0.1847, 0.6711], ["O", 0.1483, 0.0704, 0.6854], ["O", 0.8041, 0.6204, 0.6262], ["O", 0.8735, 0.3771, 0.757], ["Sr", 0.4009, 0.2501, 0.7135], ["O", 0.1201, 0.2664, 0.7239], ["Ti", 0.2566, 0.4884, 0.7157], ["O", 0.5226, 0.5035, 0.9647], ["O", 0.0104, 0.0384, 0.9653], ["O", 0.8262, 0.9185, 0.6854], ["Ti", 0.3366, 0.1926, 0.9237], ["Sr", 0.9557, 0.8109, 0.6584], ["O", 0.527, 0.9905, 0.7665], ["Sr", 0.5161, 0.653, 0.663], ["O", 0.6299, 0.5578, 0.8534], ["Ti", 0.6483, 0.4577, 0.6486], ["O", 0.8342, 0.181, 0.964], ["O", 0.7391, 0.9007, 0.8277], ["O", 0.8312, 0.3303, 0.6723], ["O", 0.5853, 0.9403, 0.9101], ["Sr", 0.669, 0.112, 0.8667], ["Ti", 0.8108, 0.0145, 0.6542], ["Sr", 0.8778, 0.9495, 0.7778], ["Sr", 0.6362, 0.2689, 0.7803], ["O", 0.1564, 0.8308, 0.6293], ["O", 0.5131, 0.0363, 0.6281], ["O", 0.2489, 0.5762, 0.8275], ["O", 0.3874, 0.4519, 0.7415], ["O", 0.4579, 0.8651, 0.8529], ["O", 0.0069, 0.2335, 0.7842], ["O", 0.0184, 0.9655, 0.735], ["Ti", 0.8695, 0.3766, 0.9419], ["O", 0.703, 0.571, 0.6787], ["O", 0.9184, 0.158, 0.8589], ["Sr", 0.2433, 0.2619, 0.7922], ["O", 0.6909, 0.3449, 0.9641], ["O", 0.8541, 0.0994, 0.734], ["O", 0.3158, 0.3708, 0.6785], ["Sr", 0.863, 0.6202, 0.8733], ["Ti", 0.666, 0.5056, 0.9377], ["Sr", 0.1609, 0.3493, 0.8677], ["Ti", 0.6852, 0.9879, 0.9428], ["O", 0.0113, 0.4955, 0.6278], ["O", 0.6882, 0.8538, 0.6289], ["O", 0.147, 0.3291, 0.6285], ["O", 0.5327, 0.0047, 0.9639], ["Ti", 0.0175, 0.1884, 0.9377], ["O", 0.9184, 0.8731, 0.8738], ["O", 0.3194, 0.6086, 0.8883], ["Ti", 0.1328, 0.8853, 0.7232], ["O", 0.6617, 0.0307, 0.6734], ["O", 0.9826, 0.3272, 0.919], ["O", 0.4955, 0.3633, 0.9159], ["O", 0.1519, 0.8394, 0.9621], ["O", 0.294, 0.8597, 0.8028], ["Ti", 0.197, 0.2172, 0.6563], ["O", 0.8232, 0.1719, 0.6274], ["O", 0.3655, 0.1372, 0.7743], ["O", 0.3521, 0.6726, 0.6293], ["Sr", 0.3286, 0.8489, 0.929], ["O", 0.817, 0.647, 0.9647], ["Ti", 0.9144, 0.9943, 0.8463], ["Sr", 0.3392, 0.5034, 0.9344], ["O", 0.1785, 0.2228, 0.9142], ["O", 0.562, 0.2709, 0.6718], ["Sr", 0.6128, 0.7521, 0.8782], ["O", 0.5145, 0.487, 0.6278], ["Sr", 0.5038, 0.8059, 0.8035], ["Ti", 0.5259, 0.3906, 0.8356], ["O", 0.0549, 0.7401, 0.6975], ["O", 0.1557, 0.4996, 0.7461], ["Sr", 0.6019, 0.9125, 0.7231], ["O", 0.8094, 0.4616, 0.9158], ["O", 0.3325, 0.284, 0.8432], ["O", 0.3913, 0.6726, 0.705], ["O", 0.1346, 0.7327, 0.8647], ["Sr", 0.2526, 0.7497, 0.6667], ["Ti", 0.3396, 0.9595, 0.7689], ["Sr", 0.8549, 0.4974, 0.7118], ["O", 0.3297, 0.9854, 0.7223], ["Sr", 0.1066, 0.6062, 0.7877], ["O", 0.1513, 0.3294, 0.9657], ["Ti", 0.6483, 0.1806, 0.6539], ["Ti", 0.0029, 0.3675, 0.6564], ["O", 0.3209, 0.0496, 0.9014], ["O", 0.0554, 0.0265, 0.8196], ["O", 0.3073, 0.1835, 0.6289], ["O", 0.8582, 0.0311, 0.9221], ["O", 0.9838, 0.0157, 0.6289], ["O", 0.9999, 0.5061, 0.9656]]}, "structure_after_r2scan": {"lattice_angstrom": [[9.228, 5.328, 0.0], [-9.228, 5.328, 0.0], [0.0, 0.0, 46.251]], "sites_fractional": [["Si", 0.0026, 0.5003, 0.5926], ["Si", 0.1637, 0.8313, 0.5947], ["Si", 0.9957, 0.0009, 0.5935], ["Si", 0.1614, 0.3311, 0.5926], ["Si", 0.3366, 0.6667, 0.5943], ["Si", 0.3265, 0.1657, 0.5936], ["Si", 0.4991, 0.4953, 0.5921], ["Si", 0.668, 0.8357, 0.5926], ["Si", 0.4982, 0.0029, 0.5929], ["Si", 0.6692, 0.3302, 0.5891], ["Si", 0.8271, 0.6574, 0.5918], ["Si", 0.8304, 0.1665, 0.5913], ["C", 0.1688, 0.6673, 0.5799], ["C", 0.3294, 0.9998, 0.5802], ["C", 0.1625, 0.1655, 0.579], ["C", 0.3321, 0.4971, 0.5801], ["C", 0.5004, 0.8351, 0.58], ["C", 0.4984, 0.3295, 0.579], ["C", 0.6637, 0.6655, 0.5793], ["C", 0.832, 0.0006, 0.5787], ["C", 0.665, 0.1635, 0.5774], ["C", 0.8357, 0.4984, 0.5777], ["C", 0.9953, 0.831, 0.5807], ["C", 0.9978, 0.3326, 0.5787], ["Si", 0.1673, 0.667, 0.5388], ["Si", 0.3323, 0.9998, 0.5388], ["Si", 0.1657, 0.1661, 0.5383], ["Si", 0.3329, 0.4994, 0.5386], ["Si", 0.4999, 0.8338, 0.5387], ["Si", 0.4989, 0.332, 0.538], ["Si", 0.6659, 0.6667, 0.5382], ["Si", 0.8332, 0.0001, 0.538], ["Si", 0.6663, 0.1655, 0.5373], ["Si", 0.8347, 0.5001, 0.5375], ["Si", 0.9992, 0.833, 0.5389], ["Si", 0.9996, 0.3332, 0.5379], ["C", 0.1667, 0.5, 0.5246], ["C", 0.3333, 0.8333, 0.5246], ["C", 0.1667, 1.0, 0.5246], ["C", 0.3333, 0.3333, 0.5246], ["C", 0.5, 0.6667, 0.5246], ["C", 0.5, 0.1667, 0.5246], ["C", 0.6667, 0.5, 0.5246], ["C", 0.8333, 0.8333, 0.5246], ["C", 0.6667, 1.0, 0.5246], ["C", 0.8333, 0.3333, 0.5246], ["C", 0.0, 0.6667, 0.5246], ["C", 0.0, 0.1667, 0.5246], ["Si", 0.1667, 0.5, 0.4836], ["Si", 0.3333, 0.8333, 0.4836], ["Si", 0.1667, 1.0, 0.4836], ["Si", 0.3333, 0.3333, 0.4836], ["Si", 0.5, 0.6667, 0.4836], ["Si", 0.5, 0.1667, 0.4836], ["Si", 0.6667, 0.5, 0.4836], ["Si", 0.8333, 0.8333, 0.4836], ["Si", 0.6667, 1.0, 0.4836], ["Si", 0.8333, 0.3333, 0.4836], ["Si", 0.0, 0.6667, 0.4836], ["Si", 0.0, 0.1667, 0.4836], ["C", 0.1667, 0.6667, 0.47], ["C", 0.3333, 0.0, 0.47], ["C", 0.1667, 0.1667, 0.47], ["C", 0.3333, 0.5, 0.47], ["C", 0.5, 0.8333, 0.47], ["C", 0.5, 0.3333, 0.47], ["C", 0.6667, 0.6667, 0.47], ["C", 0.8333, 0.0, 0.47], ["C", 0.6667, 0.1667, 0.47], ["C", 0.8333, 0.5, 0.47], ["C", 0.0, 0.8333, 0.47], ["C", 0.0, 0.3333, 0.47], ["Si", 0.1667, 0.6667, 0.4292], ["Si", 0.3333, 0.0, 0.4292], ["Si", 0.1667, 0.1667, 0.4292], ["Si", 0.3333, 0.5, 0.4292], ["Si", 0.5, 0.8333, 0.4292], ["Si", 0.5, 0.3333, 0.4292], ["Si", 0.6667, 0.6667, 0.4292], ["Si", 0.8333, 0.0, 0.4292], ["Si", 0.6667, 0.1667, 0.4292], ["Si", 0.8333, 0.5, 0.4292], ["Si", 0.0, 0.8333, 0.4292], ["Si", 0.0, 0.3333, 0.4292], ["C", 1.0, 0.5, 0.4157], ["C", 0.1667, 0.8333, 0.4157], ["C", 0.0, 0.0, 0.4157], ["C", 0.1667, 0.3333, 0.4157], ["C", 0.3333, 0.6667, 0.4157], ["C", 0.3333, 0.1667, 0.4157], ["C", 0.5, 0.5, 0.4157], ["C", 0.6667, 0.8333, 0.4157], ["C", 0.5, 1.0, 0.4157], ["C", 0.6667, 0.3333, 0.4157], ["C", 0.8333, 0.6667, 0.4157], ["C", 0.8333, 0.1667, 0.4157], ["Si", 1.0, 0.5, 0.3748], ["Si", 0.1667, 0.8333, 0.3748], ["Si", 0.0, 0.0, 0.3748], ["Si", 0.1667, 0.3333, 0.3748], ["Si", 0.3333, 0.6667, 0.3748], ["Si", 0.3333, 0.1667, 0.3748], ["Si", 0.5, 0.5, 0.3748], ["Si", 0.6667, 0.8333, 0.3748], ["Si", 0.5, 1.0, 0.3748], ["Si", 0.6667, 0.3333, 0.3748], ["Si", 0.8333, 0.6667, 0.3748], ["Si", 0.8333, 0.1667, 0.3748], ["C", 0.1667, 0.6667, 0.3611], ["C", 0.3333, 0.0, 0.3611], ["C", 0.1667, 0.1667, 0.3611], ["C", 0.3333, 0.5, 0.3611], ["C", 0.5, 0.8333, 0.3611], ["C", 0.5, 0.3333, 0.3611], ["C", 0.6667, 0.6667, 0.3611], ["C", 0.8333, 0.0, 0.3611], ["C", 0.6667, 0.1667, 0.3611], ["C", 0.8333, 0.5, 0.3611], ["C", 0.0, 0.8333, 0.3611], ["C", 0.0, 0.3333, 0.3611], ["H", 0.1667, 0.6667, 0.338], ["H", 0.3333, 0.0, 0.338], ["H", 0.1667, 0.1667, 0.338], ["H", 0.3333, 0.5, 0.338], ["H", 0.5, 0.8333, 0.338], ["H", 0.5, 0.3333, 0.338], ["H", 0.6667, 0.6667, 0.338], ["H", 0.8333, 0.0, 0.338], ["H", 0.6667, 0.1667, 0.338], ["H", 0.8333, 0.5, 0.338], ["H", 0.0, 0.8333, 0.338], ["H", 0.0, 0.3333, 0.338], ["Si", 0.003, 0.5038, 0.0015], ["Si", 0.1639, 0.8341, 0.9971], ["Si", 0.003, 0.0063, 0.0003], ["Si", 0.1658, 0.3327, 0.001], ["Si", 0.3344, 0.6695, 0.9987], ["Si", 0.3351, 0.1663, 0.9989], ["Si", 0.5046, 0.5004, 0.0002], ["Si", 0.6669, 0.8321, 0.0008], ["Si", 0.5049, 0.0, 0.9993], ["Si", 0.6708, 0.3344, 0.0001], ["Si", 0.8319, 0.6641, 0.0], ["Si", 0.8339, 0.1693, 0.0012], ["C", 0.1686, 0.6703, 0.013], ["C", 0.3351, 0.9992, 0.0117], ["C", 0.1707, 0.1686, 0.0139], ["C", 0.3353, 0.5009, 0.0125], ["C", 0.5012, 0.8334, 0.0137], ["C", 0.5023, 0.3324, 0.013], ["C", 0.6679, 0.6672, 0.014], ["C", 0.8337, 0.002, 0.0136], ["C", 0.6676, 0.1676, 0.0137], ["C", 0.835, 0.5008, 0.0143], ["C", 0.9988, 0.835, 0.0123], ["C", 0.0003, 0.3346, 0.0142], ["Si", 0.1672, 0.6679, 0.054], ["Si", 0.3335, 0.9994, 0.0534], ["Si", 0.1678, 0.1669, 0.0545], ["Si", 0.3338, 0.5003, 0.0539], ["Si", 0.4998, 0.8331, 0.0543], ["Si", 0.5002, 0.3327, 0.0541], ["Si", 0.6668, 0.6668, 0.0546], ["Si", 0.8332, 0.0002, 0.0545], ["Si", 0.6665, 0.1667, 0.0545], ["Si", 0.8335, 0.5002, 0.0547], ["Si", 0.9998, 0.8335, 0.0537], ["Si", 0.9997, 0.3334, 0.0548], ["C", 0.1667, 0.5, 0.0679], ["C", 0.3333, 0.8333, 0.0679], ["C", 0.1667, 1.0, 0.0679], ["C", 0.3333, 0.3333, 0.0679], ["C", 0.5, 0.6667, 0.0679], ["C", 0.5, 0.1667, 0.0679], ["C", 0.6667, 0.5, 0.0679], ["C", 0.8333, 0.8333, 0.0679], ["C", 0.6667, 1.0, 0.0679], ["C", 0.8333, 0.3333, 0.0679], ["C", 0.0, 0.6667, 0.0679], ["C", 0.0, 0.1667, 0.0679], ["Si", 0.1667, 0.5, 0.1089], ["Si", 0.3333, 0.8333, 0.1089], ["Si", 0.1667, 1.0, 0.1089], ["Si", 0.3333, 0.3333, 0.1089], ["Si", 0.5, 0.6667, 0.1089], ["Si", 0.5, 0.1667, 0.1089], ["Si", 0.6667, 0.5, 0.1089], ["Si", 0.8333, 0.8333, 0.1089], ["Si", 0.6667, 1.0, 0.1089], ["Si", 0.8333, 0.3333, 0.1089], ["Si", 0.0, 0.6667, 0.1089], ["Si", 0.0, 0.1667, 0.1089], ["C", 0.1667, 0.6667, 0.1225], ["C", 0.3333, 0.0, 0.1225], ["C", 0.1667, 0.1667, 0.1225], ["C", 0.3333, 0.5, 0.1225], ["C", 0.5, 0.8333, 0.1225], ["C", 0.5, 0.3333, 0.1225], ["C", 0.6667, 0.6667, 0.1225], ["C", 0.8333, 0.0, 0.1225], ["C", 0.6667, 0.1667, 0.1225], ["C", 0.8333, 0.5, 0.1225], ["C", 0.0, 0.8333, 0.1225], ["C", 0.0, 0.3333, 0.1225], ["Si", 0.1667, 0.6667, 0.1633], ["Si", 0.3333, 0.0, 0.1633], ["Si", 0.1667, 0.1667, 0.1633], ["Si", 0.3333, 0.5, 0.1633], ["Si", 0.5, 0.8333, 0.1633], ["Si", 0.5, 0.3333, 0.1633], ["Si", 0.6667, 0.6667, 0.1633], ["Si", 0.8333, 0.0, 0.1633], ["Si", 0.6667, 0.1667, 0.1633], ["Si", 0.8333, 0.5, 0.1633], ["Si", 0.0, 0.8333, 0.1633], ["Si", 0.0, 0.3333, 0.1633], ["C", 1.0, 0.5, 0.1768], ["C", 0.1667, 0.8333, 0.1768], ["C", 0.0, 0.0, 0.1768], ["C", 0.1667, 0.3333, 0.1768], ["C", 0.3333, 0.6667, 0.1768], ["C", 0.3333, 0.1667, 0.1768], ["C", 0.5, 0.5, 0.1768], ["C", 0.6667, 0.8333, 0.1768], ["C", 0.5, 1.0, 0.1768], ["C", 0.6667, 0.3333, 0.1768], ["C", 0.8333, 0.6667, 0.1768], ["C", 0.8333, 0.1667, 0.1768], ["Si", 1.0, 0.5, 0.2178], ["Si", 0.1667, 0.8333, 0.2178], ["Si", 0.0, 0.0, 0.2178], ["Si", 0.1667, 0.3333, 0.2178], ["Si", 0.3333, 0.6667, 0.2178], ["Si", 0.3333, 0.1667, 0.2178], ["Si", 0.5, 0.5, 0.2178], ["Si", 0.6667, 0.8333, 0.2178], ["Si", 0.5, 1.0, 0.2178], ["Si", 0.6667, 0.3333, 0.2178], ["Si", 0.8333, 0.6667, 0.2178], ["Si", 0.8333, 0.1667, 0.2178], ["C", 0.1667, 0.6667, 0.2314], ["C", 0.3333, 0.0, 0.2314], ["C", 0.1667, 0.1667, 0.2314], ["C", 0.3333, 0.5, 0.2314], ["C", 0.5, 0.8333, 0.2314], ["C", 0.5, 0.3333, 0.2314], ["C", 0.6667, 0.6667, 0.2314], ["C", 0.8333, 0.0, 0.2314], ["C", 0.6667, 0.1667, 0.2314], ["C", 0.8333, 0.5, 0.2314], ["C", 0.0, 0.8333, 0.2314], ["C", 0.0, 0.3333, 0.2314], ["H", 0.1667, 0.6667, 0.2545], ["H", 0.3333, 0.0, 0.2545], ["H", 0.1667, 0.1667, 0.2545], ["H", 0.3333, 0.5, 0.2545], ["H", 0.5, 0.8333, 0.2545], ["H", 0.5, 0.3333, 0.2545], ["H", 0.6667, 0.6667, 0.2545], ["H", 0.8333, 0.0, 0.2545], ["H", 0.6667, 0.1667, 0.2545], ["H", 0.8333, 0.5, 0.2545], ["H", 0.0, 0.8333, 0.2545], ["H", 0.0, 0.3333, 0.2545], ["O", 0.7058, 0.6412, 0.9135], ["Ti", 0.9881, 0.068, 0.7079], ["O", 0.6706, 0.8356, 0.9648], ["O", 0.6329, 0.4201, 0.7426], ["O", 0.1163, 0.7725, 0.7602], ["O", 0.6316, 0.7119, 0.7624], ["O", 0.3365, 0.6745, 0.9639], ["Ti", 0.9757, 0.2703, 0.7503], ["Sr", 0.2416, 0.9736, 0.8456], ["O", 0.6852, 0.3276, 0.6245], ["Ti", 0.277, 0.6797, 0.8574], ["Ti", 0.5514, 0.5141, 0.7595], ["Sr", 0.9498, 0.8441, 0.9315], ["O", 0.3343, 0.1651, 0.9632], ["O", 0.628, 0.2802, 0.8353], ["O", 0.5109, 0.4209, 0.7956], ["O", 0.1129, 0.4656, 0.6841], ["O", 0.9825, 0.1733, 0.6715], ["O", 0.1403, 0.0604, 0.6845], ["O", 0.8018, 0.6197, 0.6266], ["O", 0.8648, 0.3542, 0.7575], ["Sr", 0.392, 0.2355, 0.7108], ["O", 0.1128, 0.247, 0.7236], ["Ti", 0.2486, 0.4695, 0.714], ["O", 0.5216, 0.5003, 0.9649], ["O", 0.0074, 0.0319, 0.9653], ["O", 0.8189, 0.9056, 0.6852], ["Ti", 0.3336, 0.184, 0.9238], ["Sr", 0.9583, 0.8064, 0.659], ["O", 0.517, 0.9616, 0.768], ["Sr", 0.5182, 0.6526, 0.6625], ["O", 0.6197, 0.5463, 0.8523], ["Ti", 0.6486, 0.4556, 0.6481], ["O", 0.8323, 0.1752, 0.9641], ["O", 0.7335, 0.8886, 0.8286], ["O", 0.8255, 0.3219, 0.6724], ["O", 0.5836, 0.9338, 0.9098], ["Sr", 0.6724, 0.0928, 0.8646], ["Ti", 0.8056, 0.0069, 0.6542], ["Sr", 0.8693, 0.9338, 0.7778], ["Sr", 0.6256, 0.2423, 0.7807], ["O", 0.1556, 0.8272, 0.6294], ["O", 0.511, 0.031, 0.6279], ["O", 0.2437, 0.5447, 0.829], ["O", 0.3802, 0.4319, 0.7408], ["O", 0.4526, 0.8462, 0.8525], ["O", 0.0063, 0.2198, 0.7841], ["O", 0.0114, 0.9474, 0.7353], ["Ti", 0.8675, 0.3708, 0.942], ["O", 0.6985, 0.5599, 0.6796], ["O", 0.9231, 0.1435, 0.8585], ["Sr", 0.2366, 0.2356, 0.7936], ["O", 0.6901, 0.3417, 0.9643], ["O", 0.8476, 0.0789, 0.7346], ["O", 0.3041, 0.359, 0.6785], ["Sr", 0.8538, 0.6021, 0.8728], ["Ti", 0.665, 0.5003, 0.9385], ["Sr", 0.1638, 0.3354, 0.8683], ["Ti", 0.6831, 0.9827, 0.9429], ["O", 0.0109, 0.4934, 0.6283], ["O", 0.6872, 0.8494, 0.6286], ["O", 0.1407, 0.3221, 0.6284], ["O", 0.5313, 0.0005, 0.9639], ["Ti", 0.0142, 0.1816, 0.9383], ["O", 0.915, 0.857, 0.8737], ["O", 0.3163, 0.5981, 0.8887], ["Ti", 0.123, 0.862, 0.727], ["O", 0.6581, 0.0234, 0.6737], ["O", 0.9781, 0.3192, 0.9188], ["O", 0.4931, 0.3549, 0.9165], ["O", 0.1518, 0.835, 0.9623], ["O", 0.283, 0.8064, 0.8036], ["Ti", 0.1882, 0.2062, 0.6549], ["O", 0.8225, 0.1683, 0.6277], ["O", 0.3534, 0.0904, 0.7884], ["O", 0.3542, 0.6678, 0.629], ["Sr", 0.3272, 0.8415, 0.9293], ["O", 0.8151, 0.6441, 0.9648], ["Ti", 0.9118, 0.9769, 0.8462], ["Sr", 0.336, 0.4955, 0.9353], ["O", 0.1766, 0.2159, 0.9149], ["O", 0.555, 0.2604, 0.6717], ["Sr", 0.607, 0.7399, 0.8793], ["O", 0.513, 0.484, 0.6281], ["Sr", 0.497, 0.7706, 0.8039], ["Ti", 0.5241, 0.376, 0.8353], ["O", 0.0513, 0.727, 0.6989], ["O", 0.1464, 0.4784, 0.7449], ["Sr", 0.5963, 0.8957, 0.7232], ["O", 0.8093, 0.4588, 0.9162], ["O", 0.3324, 0.2649, 0.844], ["O", 0.3834, 0.6565, 0.7046], ["O", 0.1257, 0.7109, 0.8631], ["Sr", 0.2316, 0.7196, 0.6648], ["Ti", 0.3284, 0.9263, 0.7729], ["Sr", 0.8478, 0.4812, 0.7125], ["O", 0.3184, 0.9823, 0.7289], ["Sr", 0.0916, 0.5652, 0.7891], ["O", 0.1478, 0.3242, 0.9659], ["Ti", 0.6416, 0.1723, 0.6537], ["Ti", 0.993, 0.3538, 0.6554], ["O", 0.3122, 0.0376, 0.9016], ["O", 0.0479, 0.0036, 0.8188], ["O", 0.3058, 0.179, 0.6289], ["O", 0.8554, 0.0233, 0.9221], ["O", 0.9861, 0.0133, 0.6292], ["O", 0.9993, 0.5001, 0.9656]]}, "definitions": "The barrier for holes is the channel's valence edge less the insulator's, and that for electrons is the insulator's conduction edge less the channel's. By our own rule, the glass's valence edge passes over one filled level for every 20 anions, which in oxides usually puts it 0.2 to 0.7 eV under the highest, and with nitrogen can put it further. Its conduction edge passes over up to as many empty levels that are spread over fewer than ten atoms.", "run_times": ["r²SCAN and HSE06 on the channel's crystal (8 atoms): 8 s on 16 vCPUs (Intel Xeon).", "melt, quench and vibrations of the glass with PET-MAD, 6 runs (105 atoms): 3,037 to 3,179 s each on 4 vCPUs (AMD EPYC).", "r²SCAN relaxation of the glass in the DFT code, 6 runs (105 atoms): 158 to 1,038 s each on 16 vCPUs (AMD EPYC, Intel Xeon).", "levels of the glass in the DFT code, once with HSE06 and twice with dielectric-dependent PBE0, 6 runs (105 atoms): 430 to 1,844 s each on 16 vCPUs (AMD EPYC, Intel Xeon).", "melt and quench of the insulator on the channel with PET-MAD, 10 runs (275 atoms): 987 to 1,497 s each on 16 vCPUs (AMD EPYC).", "r²SCAN relaxation of the stack in the DFT code, 10 runs (371 atoms): 227 to 561 s each on 16 vCPUs (AMD EPYC, Intel Xeon)."]}